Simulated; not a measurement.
{"formula": "SrIrSn2", "space_group": "P2_1/m", "property": "Bader charges", "method": {"name": "r²SCAN, with Bader's analysis of the density", "program": "our DFT code", "known_error": "In our tests on over 100 crystals, our DFT code's and VASP's mean charges of an element differed by 0.01 e in the median, and by about 0.3 e at most, in perchlorates, where our DFT code's match a calculation with all the electrons."}, "notes": ["Sites are numbered by element in the order of the structure's list, and are given only where an element's atoms differ by 0.05 e or more.", "A Bader charge is not an oxidation state: in a salt it's usually smaller, and in an alloy it also counts how the atoms share the space.", "Our own script averages the atoms' charges, and gives any maximum of the density on a bond between two like atoms of a non-metal or metalloid to those atoms.", "Electrons between the atoms, as in an electride, count as an atom's unless the density has a maximum there.", "The values leave out spin–orbit coupling."], "structure": {"cell": {"a": 4.713, "b": 4.623, "c": 9.781, "beta": 103.5}, "sites": [["Sr", "2e", 0.1169, 0.25, 0.2213], ["Ir", "2e", 0.3178, 0.25, 0.6388], ["Sn", "2e", 0.4412, 0.25, 0.9096], ["Sn", "2e", 0.7512, 0.25, 0.5016]], "relaxed_in": "r²SCAN", "starting_structure": "a calculated one from the Alexandria database"}, "values": {"mean_charges_e": {"Sr": 1.42, "Ir": -1.47, "Sn": 0.02}, "charges_of_unlike_sites_e": {"Sn1": -0.45, "Sn2": 0.5}, "mean_basin_volumes_Å3": {"Sr": 20.1, "Ir": 28.2, "Sn": 27.7}}, "ground_state": {"method": "r²SCAN", "program": "our DFT code", "energy_above_hull_meV_per_atom": 0, "magnetic_order": "none"}, "run_times": {"this_property": ["Our DFT code, r²SCAN single point with Bader charges (8 atoms, 420 k-points): 14 s on 16 vCPUs (AMD EPYC)."]}}